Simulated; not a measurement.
{"formula": "Cs2Sb", "space_group": "Pnma", "property": "an insulator's quasiparticle gap, as photoemission measures it", "method": {"name": "G₀W₀, starting from the crystal as relaxed in r²SCAN+rVV10", "program": "dft", "settings": {"start": "HSE06"}, "as_run": ["G₀W₀ from HSE06, by the DFT code, on the structure that r²SCAN+rVV10 relaxed in the DFT code, with the screening's full dependence on frequency and without spin–orbit coupling or phonons."], "by_quantity": ["band gap, least direct gap: G₀W₀ from HSE06"], "in_general": "One step of many-body perturbation theory corrects a starting functional's band edges for screened exchange and correlation. Excitons, phonons and spin–orbit coupling, which usually lower absorption edges, are left out. Started from r²SCAN it averaged 0.1 eV above 24 simple solids' measured gaps, and started from HSE06 0.3, scattering by 0.2. From r²SCAN, shallow filled d levels left gaps too narrow, by 1.4 eV in CuCl and 0.5 in ZnO, probably partly because our basis is incomplete. The DFT code calculates the quasiparticle levels. Our own scripts extrapolate them in plane waves and k-points, interpolate the corrections onto the crystal's denser bands, and for heavy atoms may estimate spin–orbit coupling from its effect in r²SCAN."}, "notes": ["G₀W₀ from HSE06, by the DFT code, on the structure that r²SCAN+rVV10 relaxed in the DFT code, with the screening's full dependence on frequency and without spin–orbit coupling or phonons."], "caution": "Some of these results are doubtful; see the notes after them.", "values": {"band_gap_by_G₀W₀_from_HSE06_in_eV": 1.33, "least_direct_gap_by_G₀W₀_from_HSE06_in_eV": 1.44, "excess_of_the_least_direct_gap_over_the_band_gap_by_G₀W₀_from_HSE06_in_eV": 0.1}, "structure": {"cell": {"a": 16.051, "b": 6.346, "c": 11.129}, "sites": [["Cs", "4c", 0.0048, 0.25, 0.1727], ["Cs", "4c", 0.207, 0.25, 0.9123], ["Cs", "4c", 0.255, 0.25, 0.245], ["Cs", "4c", 0.4416, 0.25, 0.918], ["Sb", "4c", 0.1665, 0.25, 0.569], ["Sb", "4c", 0.347, 0.25, 0.5959]], "relaxed_in": "r²SCAN+rVV10", "starting_structure": "a measured one from the Crystallography Open Database"}, "notes_on_the_results": {"notes": ["Band gap by G₀W₀: 1.33 eV, indirect, from a point near k = (0.37, 0.26, 0) to Γ. At their nearest, the two edges' k-points lie 0.30 Å⁻¹ apart. The least direct gap is 1.44 eV, at Γ. Here k is in the reciprocal axes of the conventional cell.", "In HSE06, G₀W₀'s two edge states lie 0.88 eV apart. With bare exact exchange in place of HSE06's exchange and correlation they would lie 5.2 eV apart, so screening takes back 3.9 eV. The quasiparticles' weights Z are 0.75 at the top and 0.78 at the bottom.", "Convergence: 8 k-points, with the screening and the empty bands cut off at 100 eV, give an unconverged 1.30 eV. Extrapolating the mesh, from 4 and 8 points, changes that by 0.00 eV. Extrapolating the basis, by runs with harder PAW files and cutoffs of up to 260 eV on a coarser mesh, from r²SCAN, and by a remainder that is fitted to higher cutoffs in small cells, changes it by +0.04 eV. An edge lies between the mesh's points, where the correction is interpolated. The numerical error is about ±0.05 eV, mostly from the basis.", "Spin–orbit coupling narrows r²SCAN's gap by 0.07 eV."], "on_the_method": {"caveats": ["An edge lies between the mesh's points, where the correction is interpolated. The numerical error is about ±0.05 eV, mostly from the basis."], "uncertainty_of_the_calculation": {"band gap": "0.05 eV"}}}, "run_times": {"this_calculation": ["G₀W₀@HSE06 quasiparticle energies with their ground state, 2 runs (24 atoms, 2,706 bands, 100 eV screening cutoff): 4.2 min (8 k-points) and 4.7 min (4 k-points) on 60 vCPUs (AMD EPYC).", "G₀W₀@r²SCAN quasiparticle energies with their ground state, 2 runs (24 atoms, 2 k-points): 51 s (2,706 bands, 100 eV screening cutoff) and 2.4 min (2,926 bands, 105 eV screening cutoff) on 16 vCPUs (AMD EPYC).", "G₀W₀@r²SCAN quasiparticle energies with their ground state, 2 runs (24 atoms, 2 k-points): 7.1 min (5,612 bands, 165 eV screening cutoff) and 24 min (10,948 bands, 260 eV screening cutoff) on 60 vCPUs.", "r²SCAN+rVV10 single point with band energies (24 atoms, 24 k-points, bands at 2 k-points): 29 s on 16 vCPUs (Intel Xeon).", "r²SCAN single point (24 atoms, 8 k-points): 16 s on 4 vCPUs (AMD EPYC).", "r²SCAN single point (24 atoms, 36 k-points): 10 s on 16 vCPUs (AMD EPYC).", "r²SCAN single point with band energies, 4 runs (24 atoms, 24 k-points): from 10 s (bands at 2 k-points) to 26 s (bands at 55 k-points) on 16 vCPUs (AMD EPYC), summing to 61 s.", "r²SCAN+SOC single point with band energies (24 atoms, 16 k-points, with a search for the band edges over many further k-points): 84 s on 16 vCPUs (AMD EPYC).", "Together these used 42 vCPU-hours."]}}